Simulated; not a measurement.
{"formula": "K2HBO2", "space_group": "Cmc2_1", "property": "effective masses", "method": {"name": "r²SCAN without spin–orbit coupling or phonons, as the bare bands' conductivity masses, averaged over each edge's carriers at 300 K", "program": "The DFT code and BoltzTraP2 26.3.1", "known_error": "We have no test on bands as narrow as its holes', whose masses depend strongly on the functional, and whose real carriers often hop as small polarons, while in our tests the electrons' masses of 12 semiconductors were 8% off HSE06's."}, "notes": ["A carrier's mass is the harmonic mean over directions.", "The distance to the next band is the least at one k-point, among the states within 0.1 eV of the edge.", "Values are capped at 50 mₑ. A heavier mass is only rough, and the interpolation's noise can make it far too light.", "Coordinates of k are in the reciprocal axes of the conventional cell.", "The remaining notes are on the crystal's structure and ground state.", "The gap in r²SCAN is typically 20 to 30% too narrow, by our tests."], "values": {"electron_mass_mₑ": 2.3, "electron_masses_by_direction_mₑ": {"along c": 1.6, "along a": 2.2, "along b": 4.3}, "electron_density_of_states_mass_mₑ": 4.0, "effective_density_of_conduction_states_at_300_K_per_cm3": 2e+20, "conduction_bottom_at": "near k = (0, 0.27, 0)", "distance_to_the_next_conduction_band_eV": 0.0, "hole_mass_mₑ": 6.2, "hole_masses_by_direction_mₑ": {"along c": 3.1, "along b": 6.3, "along a": "over 50"}, "hole_density_of_states_mass_mₑ": 9.2, "effective_density_of_valence_states_at_300_K_per_cm3": 7e+20, "valence_top_at": "zone-boundary point k = (0.5, 0.5, 0)", "distance_to_the_next_valence_band_eV": 0.17}, "structure": {"cell": {"a": 11.071, "b": 5.803, "c": 5.676}, "sites": [["K", "8b", 0.1501, 0.2466, 0], ["H", "4a", 0, 0.4352, 0.3127], ["B", "4a", 0, 0.2762, 0.4677], ["O", "8b", 0.1114, 0.2075, 0.5304]], "relaxed_in": "r²SCAN", "starting_structure": "a calculated one from the Alexandria database"}, "ground_state": {"method": "r²SCAN", "program": "dft", "energy_above_hull_meV_per_atom": 54, "magnetic_order": "none"}, "notes_on_the_results": {"notes": ["Holes, whose edge lies at the zone-boundary point k = (0.5, 0.5, 0): 3.11 mₑ along c, 6.34 along b and 240 along a, with a harmonic mean of 6.21. Their density-of-states mass, with all bands and valleys, is 9.19 mₑ. At the edge's own wavevector, the next band lies 0.25 eV lower. Among the states within 0.1 eV of the edge, that vertical distance falls to about 0.17 eV."]}, "run_times": {"this_property": ["r²SCAN single point with band energies, 2 runs (12 atoms, 48 k-points): 10 s (bands at 60 k-points) and 16 s (bands at 2 k-points) on 4 vCPUs (Intel Xeon).", "r²SCAN single point with band energies, 4 runs (12 atoms, 48 k-points): from 16 s (bands at 320 k-points) to 33 s (bands at 282 k-points) on 16 vCPUs, summing to 87 s.", "BoltzTraP2, band interpolation and Boltzmann transport (12 atoms, 5 bands, 560 irreducible k-points): 6 s on 4 vCPUs (AMD EPYC).", "Together these used 25 vCPU-minutes."]}}